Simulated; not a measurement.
{"formula": "AgV2O6", "space_group": "P-1", "property": "infrared spectrum", "method": {"name": "r²SCAN, from the harmonic vibrations at Γ and the Born charges, with those charges from Berry phases, and with the electronic permittivity in HSE06", "program": "dft", "known_error": "In our tests of r²SCAN on 200 measured infrared and Raman lines of 41 crystals, half of the frequencies were within 1.6% and nine in ten within 7%, soft ones worst, but no intensity was compared with a measurement; none of those tests was on a magnet."}, "notes": ["In our tests HSE06's electronic permittivity was 5% below the measured one in MnO, and 7 to 25% below PBEsol+U's in four oxides.", "By symmetry, the optical modes are 12Ag, seen in Raman spectra alone; and 12Au, seen in infrared spectra alone.", "Only a few kinds of bond are examined in naming a mode's motion, so it may also stretch others.", "The lines are at their harmonic, transverse frequencies. Stability away from Γ wasn't calculated. Intensities are areas, averaged over directions and for a mole of the formula as it's written. A relative one has the largest as 100, and is null where symmetry forbids the line. Only the main shares of the kinetic energy are given.", "The remaining notes are on the crystal's structure and ground state.", "r²SCAN can choose the wrong magnetic order, or give one to a crystal that really has none."], "caution": "The crystal's structure or ground state is in some doubt; see the notes after the results.", "values": {"infrared_active_lines": 12, "strongest_line_cm-1": 723, "its_intensity_km_per_mol": 4769, "total_intensity_km_per_mol": 15028, "highest_polar_longitudinal_frequency_cm-1": 932, "lines": [{"frequency_cm-1": 116, "symmetry": "Au", "relative_intensity": 0, "raman_active": false, "kinetic_energy": "Ag 62%, V 27%"}, {"frequency_cm-1": 147, "symmetry": "Ag", "relative_intensity": null, "raman_active": true, "kinetic_energy": "V 69%, O 31%"}, {"frequency_cm-1": 156, "symmetry": "Au", "relative_intensity": 1, "raman_active": false, "kinetic_energy": "Ag 43%, O 37%, V 20%"}, {"frequency_cm-1": 166, "symmetry": "Ag", "relative_intensity": null, "raman_active": true, "kinetic_energy": "V 74%, O 26%"}, {"frequency_cm-1": 181, "symmetry": "Au", "relative_intensity": 6, "raman_active": false, "kinetic_energy": "Ag 53%, O 30%, V 17%"}, {"frequency_cm-1": 233, "symmetry": "Ag", "relative_intensity": null, "raman_active": true, "kinetic_energy": "O 86%"}, {"frequency_cm-1": 248, "symmetry": "Ag", "relative_intensity": null, "raman_active": true, "kinetic_energy": "O 91%"}, {"frequency_cm-1": 268, "symmetry": "Au", "relative_intensity": 3, "raman_active": false, "kinetic_energy": "O 84%"}, {"frequency_cm-1": 274, "symmetry": "Au", "relative_intensity": 29, "raman_active": false, "kinetic_energy": "O 77%, V 21%"}, {"frequency_cm-1": 284, "symmetry": "Ag", "relative_intensity": null, "raman_active": true, "kinetic_energy": "O 85%"}, {"frequency_cm-1": 302, "symmetry": "Ag", "relative_intensity": null, "raman_active": true, "kinetic_energy": "O 90%"}, {"frequency_cm-1": 339, "symmetry": "Au", "relative_intensity": 17, "raman_active": false, "kinetic_energy": "O 77%, Ag 15%"}, {"frequency_cm-1": 354, "symmetry": "Ag", "relative_intensity": null, "raman_active": true, "kinetic_energy": "O 50%, V 50%"}, {"frequency_cm-1": 365, "symmetry": "Au", "relative_intensity": 10, "raman_active": false, "kinetic_energy": "O 72%, V 20%"}, {"frequency_cm-1": 412, "symmetry": "Au", "relative_intensity": 5, "raman_active": false, "kinetic_energy": "O 92%"}, {"frequency_cm-1": 442, "symmetry": "Ag", "relative_intensity": null, "raman_active": true, "kinetic_energy": "O 90%"}, {"frequency_cm-1": 468, "symmetry": "Au", "relative_intensity": 72, "raman_active": false, "kinetic_energy": "O 94%", "motion": "stretches V–O"}, {"frequency_cm-1": 504, "symmetry": "Ag", "relative_intensity": null, "raman_active": true, "kinetic_energy": "O 96%"}, {"frequency_cm-1": 506, "symmetry": "Au", "relative_intensity": 35, "raman_active": false, "kinetic_energy": "O 67%, V 32%"}, {"frequency_cm-1": 686, "symmetry": "Ag", "relative_intensity": null, "raman_active": true, "kinetic_energy": "O 98%", "motion": "stretches V–O"}, {"frequency_cm-1": 723, "symmetry": "Au", "relative_intensity": 100, "raman_active": false, "kinetic_energy": "O 78%, V 22%", "motion": "stretches V–O"}, {"frequency_cm-1": 772, "symmetry": "Ag", "relative_intensity": null, "raman_active": true, "kinetic_energy": "O 74%, V 26%", "motion": "stretches V–O"}, {"frequency_cm-1": 833, "symmetry": "Au", "relative_intensity": 38, "raman_active": false, "kinetic_energy": "O 85%, V 15%", "motion": "stretches V–O"}, {"frequency_cm-1": 884, "symmetry": "Ag", "relative_intensity": null, "raman_active": true, "kinetic_energy": "O 81%, V 19%", "motion": "stretches V–O"}]}, "structure": {"cell": {"a": 3.588, "b": 4.985, "c": 6.677, "alpha": 69.18, "beta": 87.1, "gamma": 69.72}, "sites": [["Ag", "1a", 0, 0, 0], ["V", "2i", 0.1712, 0.6275, 0.6398], ["O", "2i", 0.0142, 0.9533, 0.6991], ["O", "2i", 0.3109, 0.3908, 0.4337], ["O", "2i", 0.2815, 0.3469, 0.8779]], "relaxed_in": "r²SCAN", "starting_structure": "a calculated one, made by putting other elements into a structure from the Materials Project or the Crystallography Open Database and relaxing it with the learned potential PET-OMat"}, "ground_state": {"method": "r²SCAN", "program": "dft", "energy_above_hull_meV_per_atom": 17, "magnetic_order": "antiferromagnetic"}, "notes_on_the_results": {"notes": ["The Born charges, as means over directions and each element's atoms, are 2.45 for Ag, 6.13 for V and −2.45 for O. A line's dipole needn't follow from the mean Born charges, since their principal values run from 1.46 to 3.69 for Ag and from −5.61 to −0.65 for O.", "The remaining notes are on the crystal's structure and ground state.", "The crystal's relaxation moved far from the starting structure.", "Without a U, the gap in r²SCAN of a compound with moments on an open d shell can be several times too narrow."]}, "run_times": {"this_property": ["r²SCAN finite-difference Γ-point phonons with their ground state (18 atoms, 210 k-points, spin-polarised): 28 min on 16 vCPUs (AMD EPYC).", "r²SCAN single point with Berry-phase polarisation, 15 runs (18 atoms, 288 k-points, spin-polarised): 92 s to 4.2 min each on 16 vCPUs, summing to 47 min.", "r²SCAN single point with Berry-phase polarisation, 13 runs (18 atoms, 288 k-points, spin-polarised): 27 to 29 s each on one H100 GPU, summing to 6.0 min.", "HSE06 single point (18 atoms, 45 k-points, spin-polarised): 40 s on 16 vCPUs (AMD EPYC).", "HSE06 DFPT permittivity and Born charges with their ground state (18 atoms, 45 k-points, spin-polarised): 34 min on 32 vCPUs (AMD EPYC).", "Together these used 38 vCPU-hours and 6.0 min of an H100."]}}